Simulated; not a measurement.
{"formula": "Li3BiMnO6", "space_group": "C2", "property": "effective masses", "method": {"name": "r²SCAN+U without spin–orbit coupling or phonons, as the bare bands' conductivity masses, averaged over each edge's carriers at 300 K", "program": "The DFT code and BoltzTraP2 26.3.1"}, "notes": ["A carrier's mass is the harmonic mean over directions.", "The distance to the next band is the least at one k-point, among the states within 0.1 eV of the edge.", "The masses are averaged over magnetic domains.", "Spin–orbit coupling on its heavy atoms can change the masses markedly.", "The moments are held in their order, which a real crystal may have lost at 300 K. Another order, even of nearly the same energy, can halve or double a heavy mass.", "These masses can depend strongly on the U, and with the same U two codes differed by a quarter in one of our tests. Real carriers in such a crystal may hop as small polarons, which are left out.", "The remaining notes are on the crystal's structure and ground state.", "In our tests on oxides, the gap in r²SCAN with a U missed measured ones by 0.5 eV on average, and was about as often too wide as too narrow.", "r²SCAN+U can choose the wrong magnetic order, or give one to a crystal that really has none."], "caution": "Some of these results are doubtful; see the notes after them.", "values": {"electron_mass_mₑ": 1.4, "electron_masses_by_direction_mₑ": {"along b": 0.89, "along a": 1.1, "normal to the ab plane": 4.9}, "electron_density_of_states_mass_mₑ": 1.4, "effective_density_of_conduction_states_at_300_K_per_cm3": 4.4e+19, "distance_to_the_next_conduction_band_of_its_spin_eV": 0.3, "hole_mass_mₑ": 6.0, "hole_masses_by_direction_mₑ": {"at 4° from [101]": 2.5, "at 4° from [10−1]": 16, "along b": 26}, "hole_density_of_states_mass_mₑ": 11, "effective_density_of_valence_states_at_300_K_per_cm3": 9.4e+20, "distance_to_the_next_valence_band_of_its_spin_eV": 0.06}, "structure": {"cell": {"a": 5.262, "b": 9.041, "c": 5.292, "beta": 111.98}, "sites": [["Li", "2a", 0, 0, 0], ["Li", "2a", 0, 0.3857, 0], ["Li", "2b", 0, 0.8489, 0.5], ["Bi", "2b", 0, 0.1857, 0.5], ["Mn", "2b", 0, 0.5206, 0.5], ["O", "4c", 0.2142, 0.3699, 0.7325], ["O", "4c", 0.2308, 0.5158, 0.2909], ["O", "4c", 0.2469, 0.669, 0.7217]], "relaxed_in": "r²SCAN+U (U = 1.7 eV on Mn)", "starting_structure": "a calculated one from the Open Quantum Materials Database"}, "ground_state": {"method": "r²SCAN+U", "program": "dft", "energy_above_hull_meV_per_atom": 70, "magnetic_order": "antiferromagnetic"}, "notes_on_the_results": {"notes": ["The magnetic cell is twice as large as the crystal's primitive cell. That folds the bands, so the next band can be the same one, brought from another wavevector."], "on_the_method": {"known_error": "We have no test on magnets or on bands as narrow as its holes', whose masses depend strongly on the functional and the U, and whose real carriers often hop as small polarons."}}, "run_times": {"this_property": ["r²SCAN+U single point with band energies, 6 runs (22 atoms, 168 k-points, spin-polarised): from 31 s (bands at 1 k-point) to 2.7 min (bands at 320 k-points) on 16 vCPUs (Intel Xeon), summing to 11 min.", "BoltzTraP2, band interpolation and Boltzmann transport (22 atoms, 18 bands, 544 irreducible k-points): 17 s on 4 vCPUs (AMD EPYC).", "Together these used 2.9 vCPU-hours."]}}